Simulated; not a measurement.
{"formula": "DyVO4", "space_group": "I4_1/amd", "property": "the band gap in LAK, TASK, mTASK or HLE17, semilocal stand-ins for a hybrid", "method": {"name": "a meta-GGA made for gaps, starting from the crystal as relaxed in r²SCAN", "program": "VASP 6.6.1", "settings": {"functional": "TASK"}, "run_in": "TASK", "in_general": "Each meta-GGA is self-consistent on the ground state's structure and magnetic order, without spin–orbit coupling. In our tests against measured gaps, mean errors for s–p semiconductors and wide-gap insulators were: TASK +0.1 and −0.5 eV, mTASK +0.4 and +0.5, LAK −0.2 and −2.4, HLE17 −0.3 and −1.7, and r²SCAN −0.6 and −2.5. All were low for oxides with empty d shells, and TASK averaged −0.7 in oxides and fluorides. VASP gives the levels, and our own scripts find the band edges. Any check in GPAW calls Libxc through a wrapper of our own for LAK and HLE17, and makes some of its PAW files afresh.", "caveats": ["Our PAW files hold the 4f electrons of Dy in the core, as those of a trivalent ion, so its 4f moments and levels are left out unless a method treats that shell by name."]}, "structure": {"origin_choice": 2, "cell": {"a": 7.121, "c": 6.269}, "sites": [["Dy", "4a", 0, 0.75, 0.125], ["V", "4b", 0, 0.25, 0.375], ["O", "16h", 0, 0.066, 0.2007]], "relaxed_in": "r²SCAN", "starting_structure": "a measured one from the Crystallography Open Database"}, "values": {"band_gap_in_TASK_in_eV": 3.83, "excess_of_the_least_direct_gap_over_the_band_gap_in_TASK_in_eV": 0}, "notes_on_the_results": {"notes": ["Band gap in TASK, by VASP, on the structure that r²SCAN gave: 3.83 eV, direct, at Γ.", "Band gap in r²SCAN itself, by our DFT code in the ground state: 3.34 eV, direct, at Γ."]}, "run_times": {"this_calculation": ["VASP, TASK ground state and band-edge search (12 atoms, 4×4×4 k-mesh): 2.2 min on 16 vCPUs (AMD EPYC)."]}}